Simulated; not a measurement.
{"formula": "Cu2MnCl4", "space_group": "Cmmm", "property": "refractive index and optical absorption", "method": {"name": "r²SCAN+U by independent particles, moved to HSE06's gap, without excitons, local fields, phonons or spin–orbit coupling", "program": "dft", "known_error": "We have no test on magnets, and in our tests on 54 other crystals with direct gaps over 1.2 eV, it missed the refractive index measured below the gap by 3% on average."}, "notes": ["In a magnet one shift for all transitions is crude, and those within an ion's own shell, which colour many such crystals, are missing.", "The onsets share the error of HSE06's gap. In our tests on 44 magnetic insulators of 3d metals, HSE06 missed the measured gap, mostly an edge of absorption, by 0.7 eV on average, and was usually too wide.", "The remaining notes are on the crystal's structure and ground state.", "r²SCAN binds monovalent Cu in halides too weakly against divalent Cu and the metal, by 0.3 to 0.5 eV for each Cu atom in our tests against measurement. So it makes the real CuCl, CuBr and CuI unstable, and halides with less Cu too stable.", "In our tests on five chlorides and bromides, the gap in r²SCAN with a U was up to 1.5 eV too narrow.", "r²SCAN+U can choose the wrong magnetic order, or give one to a crystal that really has none."], "caution": "The crystal's structure or ground state is in some doubt; see the notes after the results.", "values": {"refractive_index_at_long_wavelengths": 1.94, "electronic_permittivity": 3.76, "refractive_index_at_589_nm": 1.99, "refractive_index_at_589_nm_by_polarisation": {"along a": 1.97, "along b": 2.01, "along c": 2.0}, "birefringence_at_long_wavelengths": 0.045, "birefringence_at_589_nm": 0.048, "abbe_number": 23, "onset_of_direct_absorption_at_1_per_μm_eV": 3.45, "onset_above_band_gap_eV": 0.16, "onset_of_direct_absorption_at_10_per_μm_eV": 4.23, "direct_absorption_at_589_nm_per_μm": 0, "efficiency_of_an_ideal_solar_cell_0.5_μm_thick_by_direct_absorption_percent": 1.4}, "structure": {"cell": {"a": 7.096, "b": 10.43, "c": 3.873}, "sites": [["Cu", "4i", 0, 0.1531, 0], ["Mn", "2c", 0.5, 0, 0.5], ["Cl", "4g", 0.2532, 0, 0], ["Cl", "4j", 0, 0.2628, 0.5]], "relaxed_in": "r²SCAN+U (U = 1.7 eV on Mn)", "starting_structure": "a calculated one from the Materials Project"}, "ground_state": {"method": "r²SCAN+U", "program": "dft", "energy_above_hull_meV_per_atom": 51, "magnetic_order": "antiferromagnetic"}, "notes_on_the_results": {"notes": ["Every transition is moved up by 1.38 eV, which makes the least direct gap 3.33 eV, as in HSE06. The band gap in HSE06 is 3.29 eV, and without phonons nothing is absorbed between the two.", "The transition across r²SCAN+U's least direct gap is weak: its Kane energy 2|p|²/m is 0.35 eV, as a mean over polarisations (0.00 along a, 0.00 along b and 1.0 along c). That is summed over the 2 transitions within about 0.03 eV of the lowest. The first transition at that point whose mean Kane energy is 1 eV or more lies 2.56 eV higher.", "The polarisations' onsets lie close together: their spread, from where one reaches 1 per μm to where all do, is 0.06 eV.", "Up to 10 eV, the mean ε₂, smoothed by 0.1 eV, has peaks of 2.0 at 4.8 eV and 4.3 at 8.7 eV.", "The remaining notes are on the crystal's structure and ground state.", "The crystal's relaxation moved far from the starting structure.", "The crystal's relaxation began in space group Amm2 with 7 atoms in the primitive cell, and ended within 0.03 Å of the higher symmetry of space group Cmmm."]}, "run_times": {"this_property": ["HSE06 single point with band energies (14 atoms, 30 k-points, bands at 7 k-points, spin-polarised): 44 s on 16 vCPUs (Intel Xeon).", "r²SCAN+U single point with independent-particle optics (14 atoms, 144 k-points, 72-point k-mesh for the optics, 147 bands, k·p interpolation between the k-points, spin-polarised): 34 s on 16 vCPUs (AMD EPYC).", "r²SCAN+U single point with independent-particle optics (14 atoms, 144 k-points, 1 k-point for the optics, 33 empty bands, spin-polarised): 41 s on 16 vCPUs (Intel Xeon).", "Together these used 32 vCPU-minutes."]}}